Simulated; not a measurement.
{"formula": "C2H10CeCl3O3", "space_group": "P-1", "property": "electric field gradients and quadrupole couplings", "method": {"name": "r²SCAN+rVV10", "program": "dft", "known_error": "In our tests on 74 crystals, none a known magnet or with a U, 83 quadrupole couplings lay typically 10% from the measured ones, but small ones can be far off, and in four salts with nearly degenerate d orbitals Fe's Mössbauer splittings were mostly 1.6 to 3 times too large."}, "notes": ["The gradients are for atoms at rest. Vzz is the tensor's principal value of largest size. A coupling is the size of eQVzz/h, for the isotope's tabulated quadrupole moment Q (Stone, IAEA, INDC(NDS)-0833, 2021). A site's number counts its element's sites in the structure's order.", "Spin–orbit coupling is left out, which can move the gradients at and beside Ce. In our tests it moved some heavy elements' by next to nothing, and Bi's in Bi₂Se₃ by over half.", "The gradients are those of the magnetic state, whose order, uneven filling of the orbitals or slight distortion can give a site a gradient or an asymmetry that the structure's symmetry forbids. Where it makes a site's atoms differ, the largest is given. An NQR line leaves out the hyperfine field of that order, which would split it.", "Our tests had no ²H. Where water or a CH₃, NH₃ or NH₄ group turns, a measured coupling is an average, and can be far smaller.", "The remaining notes are on the crystal's structure and ground state.", "r²SCAN leaves the 4f electron of trivalent Ce at the Fermi level, which can make an insulator a metal. A partly filled 4f shell has several states in r²SCAN, and a calculation can end in one that is up to 0.1 eV per atom above the lowest.", "r²SCAN+rVV10 can choose the wrong magnetic order, or give one to a crystal that really has none."], "caution": "The crystal's structure or ground state is in some doubt; see the notes after the results.", "values": {"sites": {"Ce": {"Vzz_1e21_V_per_m2": null}, "H1": {"Vzz_1e21_V_per_m2": 2.73, "asymmetry": 0.08, "isotope": "2H", "quadrupole_coupling_size_MHz": 0.189, "highest_NQR_line_MHz": 0.146}, "H2": {"Vzz_1e21_V_per_m2": 2.84, "asymmetry": 0.09, "isotope": "2H", "quadrupole_coupling_size_MHz": 0.196, "highest_NQR_line_MHz": 0.152}, "H3": {"Vzz_1e21_V_per_m2": 3.53, "asymmetry": 0.15, "isotope": "2H", "quadrupole_coupling_size_MHz": 0.244, "highest_NQR_line_MHz": 0.192}, "H4": {"Vzz_1e21_V_per_m2": 2.7, "asymmetry": 0.1, "isotope": "2H", "quadrupole_coupling_size_MHz": 0.187, "highest_NQR_line_MHz": 0.145}, "H5": {"Vzz_1e21_V_per_m2": 2.71, "asymmetry": 0.09, "isotope": "2H", "quadrupole_coupling_size_MHz": 0.187, "highest_NQR_line_MHz": 0.145}, "H6": {"Vzz_1e21_V_per_m2": 3.62, "asymmetry": 0.17, "isotope": "2H", "quadrupole_coupling_size_MHz": 0.25, "highest_NQR_line_MHz": 0.198}, "H7": {"Vzz_1e21_V_per_m2": 2.7, "asymmetry": 0.09, "isotope": "2H", "quadrupole_coupling_size_MHz": 0.186, "highest_NQR_line_MHz": 0.144}, "H8": {"Vzz_1e21_V_per_m2": 2.69, "asymmetry": 0.09, "isotope": "2H", "quadrupole_coupling_size_MHz": 0.186, "highest_NQR_line_MHz": 0.144}, "H9": {"Vzz_1e21_V_per_m2": 3.59, "asymmetry": 0.13, "isotope": "2H", "quadrupole_coupling_size_MHz": 0.248, "highest_NQR_line_MHz": 0.194}, "H10": {"Vzz_1e21_V_per_m2": 3.72, "asymmetry": 0.11, "isotope": "2H", "quadrupole_coupling_size_MHz": 0.257, "highest_NQR_line_MHz": 0.2}, "C1": {"Vzz_1e21_V_per_m2": 4.74, "asymmetry": 0.09}, "C2": {"Vzz_1e21_V_per_m2": 4.87, "asymmetry": 0.0}, "O1": {"Vzz_1e21_V_per_m2": -16.3, "asymmetry": 0.8, "isotope": "17O", "quadrupole_coupling_size_MHz": 10.1, "highest_NQR_line_MHz": 2.76}, "O2": {"Vzz_1e21_V_per_m2": -17.1, "asymmetry": 0.77, "isotope": "17O", "quadrupole_coupling_size_MHz": 10.6, "highest_NQR_line_MHz": 2.91}, "O3": {"Vzz_1e21_V_per_m2": -13.8, "asymmetry": 0.76, "isotope": "17O", "quadrupole_coupling_size_MHz": 8.52, "highest_NQR_line_MHz": 2.34}, "Cl1": {"Vzz_1e21_V_per_m2": -4.01, "asymmetry": 0.6, "Vzz_axis": "at 64° to the line to its nearest atom, an H", "isotope": "35Cl", "quadrupole_coupling_size_MHz": 7.93, "highest_NQR_line_MHz": 4.2}, "Cl2": {"Vzz_1e21_V_per_m2": -4.3, "asymmetry": 0.28, "Vzz_axis": "at 84° to the line to its nearest atom, an H", "isotope": "35Cl", "quadrupole_coupling_size_MHz": 8.49, "highest_NQR_line_MHz": 4.3}, "Cl3": {"Vzz_1e21_V_per_m2": 2.89, "asymmetry": 0.16, "Vzz_axis": "at 87° to the line to its nearest atom, an H", "isotope": "35Cl", "quadrupole_coupling_size_MHz": 5.7, "highest_NQR_line_MHz": 2.86}}}, "structure": {"cell": {"a": 6.718, "b": 8.518, "c": 8.918, "alpha": 106.4, "beta": 109.27, "gamma": 99.84}, "sites": [["Ce", "2i", 0.0123, 0.2873, 0.1063], ["H", "2i", 0.0556, 0.9793, 0.3446], ["H", "2i", 0.1212, 0.8195, 0.5678], ["H", "2i", 0.2934, 0.5997, 0.7276], ["H", "2i", 0.2857, 0.6904, 0.5139], ["H", "2i", 0.2585, 0.1134, 0.5519], ["H", "2i", 0.3328, 0.3144, 0.4526], ["H", "2i", 0.3388, 0.0133, 0.3848], ["H", "2i", 0.4058, 0.8762, 0.7061], ["H", "2i", 0.4051, 0.6907, 0.1558], ["H", "2i", 0.4952, 0.8233, 0.0843], ["C", "2i", 0.2178, 0.0724, 0.415], ["C", "2i", 0.2573, 0.7709, 0.6192], ["O", "2i", 0.1929, 0.6698, 0.7092], ["O", "2i", 0.2122, 0.2168, 0.3629], ["O", "2i", 0.37, 0.7777, 0.1079], ["Cl", "2i", 0.0657, 0.384, 0.838], ["Cl", "2i", 0.2358, 0.0593, 0.9715], ["Cl", "2i", 0.4491, 0.5153, 0.2868]], "relaxed_in": "r²SCAN+rVV10", "starting_structure": "a measured one from the Crystallography Open Database"}, "ground_state": {"method": "r²SCAN+rVV10", "program": "dft", "energy_above_hull_meV_per_atom": 81, "magnetic_order": "ferromagnetic", "kind_of_order_is_decided_in_this_method": false}, "notes_on_the_results": {"notes": ["In 10²¹ V/m², Vzz comes out as +7.74 (asymmetry 0.30) at Ce. That isn't given as a value, since the f shell may be partly filled, and this calculation can't be relied on for which of its orbitals are filled.", "By Löwdin's projections, Cl1's p orbital along the axis of Vzz holds 1.90 electrons, and the two across it 1.81 each on average; Cl2's p orbital along the axis of Vzz holds 1.90 electrons, and the two across it 1.80 each on average; Cl3's p orbital along the axis of Vzz holds 1.80 electrons, and the two across it 1.87 each on average. These counts move charge from anions to cations, so they compare only between sites with like neighbours, and to about 0.03 electron. In our tests an imbalance of under 0.2 electron followed the gradient poorly.", "The remaining notes are on the crystal's structure and ground state.", "The magnetic order is undecided, since the lowest states are too close to rank with confidence.", "Beside the open 4f shell of trivalent Ce, the gap in r²SCAN+rVV10 usually opens at the 4f levels, and one of this size was typically a third of HSE06's in our tests."]}, "run_times": {"this_property": ["r²SCAN+rVV10 single point with electric field gradients (38 atoms, 96 k-points, spin-polarised): 2.5 min on 16 vCPUs (AMD EPYC).", "r²SCAN+rVV10 single point (38 atoms, 96 k-points, spin-polarised): 3.3 min on 16 vCPUs (AMD EPYC).", "Together these used 92 vCPU-minutes."]}}